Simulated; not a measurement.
{"formula": "C19H15NO2S", "space_group": "P-1", "property": "electric field gradients and quadrupole couplings", "method": {"name": "r²SCAN+rVV10", "program": "dft", "known_error": "In our tests on 74 crystals, 83 quadrupole couplings of various elements lay typically 10% from the measured ones, and within 25% four times in five, though small ones can be far off."}, "notes": ["The gradients are for atoms at rest. Vzz is the tensor's principal value of largest size. A coupling is the size of eQVzz/h, for the isotope's tabulated quadrupole moment Q (Stone, IAEA, INDC(NDS)-0833, 2021). A site's number counts its element's sites in the structure's order.", "Our tests had no ²H, and no ¹⁴N in a molecule. Where water or a CH₃, NH₃ or NH₄ group turns, a measured coupling is an average, and can be far smaller.", "The remaining notes are on the crystal's structure and ground state.", "In a crystal of molecules, the gap in r²SCAN+rVV10 was typically 35 to 45% narrower than by G₀W₀ in our tests."], "values": {"sites": {"C1": {"Vzz_1e21_V_per_m2": 3.06, "asymmetry": 0.07}, "C2": {"Vzz_1e21_V_per_m2": 2.97, "asymmetry": 0.13}, "C3": {"Vzz_1e21_V_per_m2": 3.62, "asymmetry": 0.04}, "C4": {"Vzz_1e21_V_per_m2": 2.61, "asymmetry": 0.3}, "C5": {"Vzz_1e21_V_per_m2": 2.78, "asymmetry": 0.34}, "C6": {"Vzz_1e21_V_per_m2": 3.1, "asymmetry": 0.21}, "C7": {"Vzz_1e21_V_per_m2": 2.72, "asymmetry": 0.26}, "C8": {"Vzz_1e21_V_per_m2": 3.27, "asymmetry": 0.28}, "C9": {"Vzz_1e21_V_per_m2": 2.64, "asymmetry": 0.15}, "C10": {"Vzz_1e21_V_per_m2": 2.45, "asymmetry": 0.17}, "C11": {"Vzz_1e21_V_per_m2": 2.53, "asymmetry": 0.39}, "C12": {"Vzz_1e21_V_per_m2": -2.2, "asymmetry": 0.19}, "C13": {"Vzz_1e21_V_per_m2": 2.67, "asymmetry": 0.1}, "C14": {"Vzz_1e21_V_per_m2": 0.71, "asymmetry": 0.3}, "C15": {"Vzz_1e21_V_per_m2": 2.14, "asymmetry": 0.52}, "C16": {"Vzz_1e21_V_per_m2": 1.8, "asymmetry": 0.43}, "C17": {"Vzz_1e21_V_per_m2": 2.09, "asymmetry": 0.16}, "C18": {"Vzz_1e21_V_per_m2": -3.02, "asymmetry": 0.39}, "C19": {"Vzz_1e21_V_per_m2": -3.07, "asymmetry": 0.52}, "H1": {"Vzz_1e21_V_per_m2": 2.86, "asymmetry": 0.06, "isotope": "2H", "quadrupole_coupling_size_MHz": 0.198, "highest_NQR_line_MHz": 0.151}, "H2": {"Vzz_1e21_V_per_m2": 2.82, "asymmetry": 0.06, "isotope": "2H", "quadrupole_coupling_size_MHz": 0.195, "highest_NQR_line_MHz": 0.149}, "H3": {"Vzz_1e21_V_per_m2": 2.91, "asymmetry": 0.07, "isotope": "2H", "quadrupole_coupling_size_MHz": 0.201, "highest_NQR_line_MHz": 0.154}, "H4": {"Vzz_1e21_V_per_m2": 2.9, "asymmetry": 0.07, "isotope": "2H", "quadrupole_coupling_size_MHz": 0.2, "highest_NQR_line_MHz": 0.154}, "H5": {"Vzz_1e21_V_per_m2": 2.9, "asymmetry": 0.07, "isotope": "2H", "quadrupole_coupling_size_MHz": 0.2, "highest_NQR_line_MHz": 0.154}, "H6": {"Vzz_1e21_V_per_m2": 2.86, "asymmetry": 0.06, "isotope": "2H", "quadrupole_coupling_size_MHz": 0.198, "highest_NQR_line_MHz": 0.151}, "H7": {"Vzz_1e21_V_per_m2": 2.76, "asymmetry": 0.03, "isotope": "2H", "quadrupole_coupling_size_MHz": 0.191, "highest_NQR_line_MHz": 0.144}, "H8": {"Vzz_1e21_V_per_m2": 2.92, "asymmetry": 0.08, "isotope": "2H", "quadrupole_coupling_size_MHz": 0.201, "highest_NQR_line_MHz": 0.155}, "H9": {"Vzz_1e21_V_per_m2": 2.83, "asymmetry": 0.06, "isotope": "2H", "quadrupole_coupling_size_MHz": 0.195, "highest_NQR_line_MHz": 0.15}, "H10": {"Vzz_1e21_V_per_m2": 2.77, "asymmetry": 0.06, "isotope": "2H", "quadrupole_coupling_size_MHz": 0.191, "highest_NQR_line_MHz": 0.146}, "H11": {"Vzz_1e21_V_per_m2": 2.88, "asymmetry": 0.07, "isotope": "2H", "quadrupole_coupling_size_MHz": 0.199, "highest_NQR_line_MHz": 0.153}, "H12": {"Vzz_1e21_V_per_m2": 2.81, "asymmetry": 0.03, "isotope": "2H", "quadrupole_coupling_size_MHz": 0.195, "highest_NQR_line_MHz": 0.147}, "H13": {"Vzz_1e21_V_per_m2": 2.79, "asymmetry": 0.03, "isotope": "2H", "quadrupole_coupling_size_MHz": 0.193, "highest_NQR_line_MHz": 0.146}, "H14": {"Vzz_1e21_V_per_m2": 2.83, "asymmetry": 0.07, "isotope": "2H", "quadrupole_coupling_size_MHz": 0.195, "highest_NQR_line_MHz": 0.15}, "H15": {"Vzz_1e21_V_per_m2": 2.88, "asymmetry": 0.1, "isotope": "2H", "quadrupole_coupling_size_MHz": 0.199, "highest_NQR_line_MHz": 0.154}, "O1": {"Vzz_1e21_V_per_m2": 11.5, "asymmetry": 0.21, "isotope": "17O", "quadrupole_coupling_size_MHz": 7.09, "highest_NQR_line_MHz": 2.11}, "O2": {"Vzz_1e21_V_per_m2": 11.7, "asymmetry": 0.13, "isotope": "17O", "quadrupole_coupling_size_MHz": 7.23, "highest_NQR_line_MHz": 2.16}, "N": {"Vzz_1e21_V_per_m2": -8.41, "asymmetry": 0.23, "Vzz_axis": "at 79° to its shortest bond (to C)", "isotope": "14N", "quadrupole_coupling_size_MHz": 4.16, "highest_NQR_line_MHz": 3.36}, "S": {"Vzz_1e21_V_per_m2": 5.69, "asymmetry": 0.12, "isotope": "33S", "quadrupole_coupling_size_MHz": 9.55, "highest_NQR_line_MHz": 4.79}}}, "structure": {"cell": {"a": 8.08, "b": 9.077, "c": 11.294, "alpha": 66.39, "beta": 76.45, "gamma": 84.24}, "sites": [["C", "2i", -0.0044, 0.3337, 0.435], ["C", "2i", 0.0276, 0.3717, 0.2066], ["C", "2i", 0.0714, 0.6717, 0.666], ["C", "2i", 0.1028, 0.196, 0.7584], ["C", "2i", 0.1326, 0.1972, 0.8725], ["C", "2i", 0.1619, 0.3836, 0.4091], ["C", "2i", 0.1537, 0.0625, 0.7235], ["C", "2i", 0.1948, 0.4208, 0.1789], ["C", "2i", 0.2133, 0.0655, 0.9583], ["C", "2i", 0.2413, 0.0646, 0.0768], ["C", "2i", 0.2338, 0.9335, 0.8035], ["C", "2i", 0.2595, 0.4263, 0.2811], ["C", "2i", 0.266, 0.9301, 0.9226], ["C", "2i", 0.3296, 1.0009, 0.3599], ["C", "2i", 0.317, 0.9326, 0.1588], ["C", "2i", 0.3575, 0.8941, 0.2858], ["C", "2i", 0.3481, 0.7971, 0.0051], ["C", "2i", 0.3708, 0.801, 0.1204], ["C", "2i", 0.4304, 0.7458, 0.3218], ["H", "2i", 0.0255, 0.6342, 0.8711], ["H", "2i", 0.0827, 0.7015, 0.466], ["H", "2i", 0.0378, 0.2976, 0.6961], ["H", "2i", 0.0931, 0.2995, 0.8995], ["H", "2i", 0.129, 0.0621, 0.6333], ["H", "2i", 0.2019, 0.7083, 0.6451], ["H", "2i", 0.1953, 0.0355, 0.3799], ["H", "2i", 0.2017, 0.1671, 0.1032], ["H", "2i", 0.2167, 0.3874, 0.4867], ["H", "2i", 0.2747, 0.4509, 0.0811], ["H", "2i", 0.2743, 0.8309, 0.7771], ["H", "2i", 0.3706, 0.9429, 0.4537], ["H", "2i", 0.4014, 0.1123, 0.3021], ["H", "2i", 0.3932, 0.6986, 0.9749], ["H", "2i", 0.4793, 0.6748, 0.4089], ["O", "2i", 0.4377, 0.5181, 0.8711], ["O", "2i", 0.4678, 0.5792, 0.6315], ["N", "2i", 0.4458, 0.6877, 0.2212], ["S", "2i", 0.4678, 0.4935, 0.2494]], "relaxed_in": "r²SCAN+rVV10", "starting_structure": "a measured one from the Crystallography Open Database"}, "ground_state": {"method": "r²SCAN+rVV10", "program": "dft", "energy_above_hull_meV_per_atom": 204, "magnetic_order": "none"}, "notes_on_the_results": {"notes": ["By Löwdin's projections, N's p orbital along the axis of Vzz holds 1.61 electrons, and the two across it 1.21 each on average. These counts move charge from anions to cations, so they compare only between sites with like neighbours, and to about 0.03 electron. In our tests such counts followed large changes of a gradient, but not always those of about 10%.", "The remaining notes are on the crystal's structure and ground state.", "Its volume ends 6% smaller than in the measured structure from which it began. The calculation leaves out thermal and zero-point expansion."]}, "run_times": {"this_property": ["r²SCAN+rVV10 single point with electric field gradients (76 atoms, 60 k-points): 21 s on 16 vCPUs (AMD EPYC).", "r²SCAN+rVV10 single point (76 atoms, 60 k-points): 48 s on 16 vCPUs (AMD EPYC).", "Together these used 18 vCPU-minutes."]}}